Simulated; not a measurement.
{"formula": "SiSe2", "space_group": "P2_1/c", "property": "point defect", "of": {"defect": "Se vacancy", "site": ["Se", "4e", 0.1617, 0.0274, 0.2011]}, "method": {"name": "DD-RSH-CAM supercell at one k-point, with the atoms held where r²SCAN+rVV10 left them after a search in PBEsol, and corrected for its size", "program": "VASP 6.6.1, with our DFT code for the band gap and the permittivities, and pydefect 0.10.1 for the correction", "known_error": "Seven anion vacancies' levels were 0.2 eV from measured ones on average."}, "notes": ["Charges from +2 to 0 were calculated, in a supercell of 96 atoms whose images lie 13.7 Å apart. There, at one mean-value k-point, away from Γ, VASP relaxed ten defect structures with PBEsol, and then, with r²SCAN+rVV10, the best at each charge that the defect held. A relaxation stops, often at its first step in the second functional, once it is predicted to gain under 4 meV more in the first or 8 meV in the second, and that gain is counted. One that runs out of steps may have up to 50 meV left. The size correction (after Kumagai and Oba) uses a static permittivity of 4.4 to 8.0 by axis. Of three sites it is on the one that is lowest at a charge of +2, by 0.14 and 0.74 eV in PBEsol. Its other charges were started only there, and on another site its levels may differ. Of the eight sites that Se has, only three were calculated.", "Only the nearest neighbours are listed, so longer bonds may be left out.", "The remaining notes are on the crystal's structure and ground state.", "A crystal with this formula and space group has been made, but this one began from another, predicted structure, and needn't have the same arrangement of atoms.", "The gap in r²SCAN+rVV10 is typically 20 to 30% too narrow, by our tests."], "caution": "Some of these results are doubtful; see the notes after them.", "values": {"host_band_gap_eV": 3.77, "stable_charges": [2, 0], "further_charges_may_be_stable": true, "transition_levels": [{"charges": "+2/0", "above_valence_band_eV": 0.62, "below_conduction_band_eV": 3.14}]}, "structure": {"cell": {"a": 6.877, "b": 16.45, "c": 11.982, "beta": 90.69}, "sites": [["Si", "4e", 0.1616, 0.1543, 0.2789], ["Si", "4e", 0.1658, 0.5034, 0.2927], ["Si", "4e", 0.3355, 0.1507, 0.7227], ["Si", "4e", 0.336, 0.693, 0.2247], ["Se", "4e", 0.0888, 0.6707, 0.0996], ["Se", "4e", 0.1617, 0.0274, 0.2011], ["Se", "4e", 0.161, 0.2467, 0.1384], ["Se", "4e", 0.2236, 0.1119, 0.8938], ["Se", "4e", 0.281, 0.0347, 0.6219], ["Se", "4e", 0.3324, 0.6092, 0.3757], ["Se", "4e", 0.3379, 0.676, 0.7879], ["Se", "4e", 0.4177, 0.171, 0.3986]], "relaxed_in": "r²SCAN+rVV10", "starting_structure": "a guess, made by putting other elements into another crystal's structure, and relaxing or resizing it with learned potentials"}, "ground_state": {"method": "r²SCAN+rVV10", "program": "our DFT code", "energy_above_hull_meV_per_atom": 0, "magnetic_order": "none"}, "notes_on_the_results": {"notes": ["VASP then ran DD-RSH-CAM on three of the defect's structures and on the perfect cell, with the atoms held. Those are the states that were stable in r²SCAN or might become so, and the hybrid hasn't tested any other charge. The valence-band top is the perfect cell's highest level, moved by r²SCAN's step from its k-point to the true top, and the gap of 3.8 eV is DD-RSH-CAM's by our DFT code. DD-RSH-CAM's share of exact exchange falls from 100% at short range to 20% at long range, which is the inverse of the crystal's electronic permittivity, and is half way between at 0.4 Å.", "As the Fermi level rises through the gap, the defect's charge seems to go from +2 to 0. (+2/0) lies 0.62 eV above the valence-band top and 3.14 eV below the conduction-band bottom. It takes more than one electron at once (negative U), and there the charge +1 lies 0.93 eV higher. No negative state was found to be stable in the gap.", "Counting from the valence-band top, the study from r²SCAN+rVV10's energies, in HSE06's gap of 3.1 eV, has (+2/0) at 0.24 eV. That puts (+2/0) 2.85 eV below HSE06's conduction-band bottom.", "At a charge of +2, one Si atom nearby moves 1.6 Å away from the site, and then has 4 Se at 2.24 to 2.47 Å, while one other Si atom moves 0.8 Å away from the site. At a charge of 0, its 2 nearest Si (at first 2.29 Å away) move about 0.2 Å inwards.", "No run was made at a negative charge, since the search stops where PBEsol shows no level of the defect's own for more electrons, so such a state isn't ruled out.", "The study in r²SCAN has these doubts, which the hybrid hasn't tested. A separate search, for the crystal's doping limits, found this defect lower, with a formation energy at the valence-band top of 3.89 eV at a charge of −1 and 6.80 eV at −2, though perhaps on another site. So a stable charge or a level may be missing or wrong here."]}, "run_times": {"this_property": ["Our DFT code, r²SCAN DFPT permittivity and Born charges with their ground state (48 atoms, 12 k-points, 24-point k-mesh for the density and further k-points of its own for the field's response): 9.1 min on 16 vCPUs (Intel Xeon).", "Our DFT code, RPA@r²SCAN dielectric matrix at one q-point with its ground state (48 atoms, 2 k-points, 5,654 empty bands, 100 eV screening cutoff): 27 min on 16 vCPUs (Intel Xeon).", "Our DFT code, DD-RSH-CAM single point (48 atoms, 4 k-points): 9.2 min on 32 vCPUs (Intel Xeon).", "Our DFT code, DD-RSH-CAM's screened stand-in single point with band energies (48 atoms, 4 k-points, bands at 1 k-point): 7.9 min on 32 vCPUs (Intel Xeon).", "Our DFT code, r²SCAN single point, 2 runs (48 atoms): 16 s (8 k-points) and 29 s (36 k-points) on 16 vCPUs (AMD EPYC).", "Our DFT code, r²SCAN single point with band energies, 3 runs (48 atoms): from 18 s (20 k-points, bands at 4 k-points) to 36 s (8 k-points, bands at 28 k-points) on 16 vCPUs (AMD EPYC), summing to 75 s.", "Our DFT code, HSE06 single point with band energies (48 atoms, 4 k-points, bands at 1 k-point): 6.7 min on 32 vCPUs (Intel Xeon).", "Our DFT code, r²SCAN DFPT Γ-point phonons, permittivity and Born charges with their ground state (48 atoms, 12 k-points, 24-point k-mesh for the density and further k-points of its own for the field's response): 7.5 min on 16 vCPUs (AMD EPYC).", "pydefect, finite-size charge corrections, 10 runs: 2 to 3 s each on 4 vCPUs, summing to 26 s.", "Its runs, timed or not, include those on the perfect crystal, and the semilocal search for the defect's structures."]}}